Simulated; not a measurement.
{"formula": "OsSbSe", "space_group": "P2_1/c", "property": "electric field gradients and quadrupole couplings", "method": {"name": "r²SCAN", "program": "dft", "known_error": "These runs use's own PAW data, which differ from the ground state's."}, "notes": ["The gradients are for atoms at rest. Vzz is the tensor's principal value of largest size. A coupling is the size of eQVzz/h, for the isotope's tabulated quadrupole moment Q (Stone, IAEA, INDC(NDS)-0833, 2021).", "Spin–orbit coupling is left out, which can move the gradients at and beside Os and Sb. In our tests it moved some heavy elements' by next to nothing, and Bi's in Bi₂Se₃ by over half.", "We haven't compared a gradient at Os with measurement, so the known error doesn't cover it.", "The remaining notes are on the crystal's structure and ground state.", "The gap in r²SCAN is typically 20 to 30% too narrow, by our tests.", "With spin–orbit coupling a gap in r²SCAN is usually too narrow, so it needn't be nearer the real one than the gap without."], "caution": "Some of these results are doubtful; see the notes after them.", "structure": {"cell": {"a": 6.414, "b": 6.338, "c": 6.454, "beta": 112.8}, "sites": [["Os", "4e", 0.2131, 0.0053, 0.2001], ["Sb", "4e", 0.3553, 0.635, 0.121], ["Se", "4e", 0.1502, 0.1331, 0.8175]], "relaxed_in": "r²SCAN", "starting_structure": "a calculated one from the Materials Project"}, "values": {"sites": {"Os": {"Vzz_1e21_V_per_m2": -13.0, "asymmetry": 0.13, "Vzz_axis": "along its bonds to Sb and Se", "isotope": "189Os", "quadrupole_coupling_size_MHz": 270, "highest_NQR_line_MHz": 135}, "Sb": {"Vzz_1e21_V_per_m2": 40.3, "asymmetry": 0.17, "isotope": "121Sb", "quadrupole_coupling_size_MHz": 530, "highest_NQR_line_MHz": 158}, "Se": {"Vzz_1e21_V_per_m2": 6.12, "asymmetry": 0.86}}}, "ground_state": {"method": "r²SCAN", "program": "dft", "energy_above_hull_meV_per_atom": 0, "magnetic_order": "none"}, "notes_on_the_results": {"notes": ["Among the atoms of Os, Vzz lies along 2 different directions.", "By Löwdin's projections in the DFT code, Os's d orbitals hold 7.23 electrons, and dxy + dx²−y² − (dxz + dyz)/2 − dz² is −0.25, with z along the axis of Vzz. These counts move charge from anions to cations, so they compare only between sites with like neighbours, and to about 0.03 electron. A positive imbalance makes Vzz more positive, but uneven p orbitals, which aren't counted, often outweigh it.", "Where the asymmetry is near 1, Vzz's sign and axis say little."]}, "run_times": {"this_property": ["r²SCAN single point with electric field gradients (12 atoms, 180 k-points): 28 s on 4 vCPUs (Intel Xeon).", "r²SCAN single point (12 atoms, 180 k-points): 38 s on 4 vCPUs (AMD EPYC).", "Together these used 4.4 vCPU-minutes."]}}